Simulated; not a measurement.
{"formula": "TaHPo2", "space_group": "R3m", "property": "Bader charges", "method": {"name": "r²SCAN+rVV10, with Bader's analysis of the density", "program": "our DFT code", "known_error": "In our tests on over 100 crystals, our DFT code's and VASP's mean charges of an element differed by 0.01 e in the median, and by about 0.3 e at most, in perchlorates, where our DFT code's match a calculation with all the electrons."}, "notes": ["A Bader charge is not an oxidation state: in a salt it's usually smaller, and in an alloy it also counts how the atoms share the space.", "Our own script averages the atoms' charges, and gives any maximum of the density on a bond between two like atoms of a non-metal or metalloid to those atoms.", "The values leave out spin–orbit coupling.", "The remaining notes are on the crystal's structure and ground state.", "Nearly all the compounds of Po from which the hull is built are copies of like elements' compounds, so a missing competing phase is likelier than usual.", "Without spin–orbit coupling, the gap in r²SCAN+rVV10 of a compound of Pb, Bi or Po can be far wider than the real one, as it is in PbTe and Bi₂Te₃.", "With spin–orbit coupling a gap in r²SCAN+rVV10 is usually too narrow, so it needn't be nearer the real one than the gap without."], "structure": {"cell": {"a": 3.674, "c": 22.647}, "sites": [["Ta", "3a", 0, 0, 0], ["H", "3a", 0, 0, 0.3331], ["Po", "3a", 0, 0, 0.5782], ["Po", "3a", 0, 0, 0.7549]], "relaxed_in": "r²SCAN+rVV10", "starting_structure": "a guess, made by putting other elements into another crystal's structure, with its cell estimated from like compounds, by learned potentials and a fit to DFT's volumes"}, "values": {"mean_charges_e": {"Ta": 1.35, "H": -0.52, "Po": -0.41}, "mean_basin_volumes_Å3": {"Ta": 14.7, "H": 5.6, "Po": 34.0}}, "ground_state": {"method": "r²SCAN+rVV10", "program": "our DFT code", "energy_above_hull_meV_per_atom": 0, "magnetic_order": "none"}, "run_times": {"this_property": ["Our DFT code, r²SCAN+rVV10 single point with Bader charges (4 atoms, 400 k-points): 25 s on 4 vCPUs (Intel Xeon)."]}}